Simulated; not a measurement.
{"formula": "Fr2KInBr6", "space_group": "Fm-3m", "property": "refractive index and optical absorption", "method": {"name": "r²SCAN+rVV10 by independent particles, moved to HSE06's gap, without excitons, local fields, phonons or spin–orbit coupling", "program": "dft", "known_error": "In our tests on 54 crystals with direct gaps over 1.2 eV, it missed the refractive index measured below the gap by 3% on average, while Abbe numbers were about a quarter too high, and absorption near the edge was often only half the measured."}, "notes": ["The onsets share the error of HSE06's gap. In our tests on 31 oxides and halides of Zn, Cd, Ga, In, Ge, Sn or Sb, HSE06's gap was nearly always narrower than the measured one, by 0.55 eV on average.", "The remaining notes are on the crystal's structure and ground state.", "Nearly all the compounds of Fr from which the hull is built are copies of like elements' compounds, so a missing competing phase is likelier than usual.", "The gap of a halide in r²SCAN+rVV10 is typically 25 to 35% too narrow, by our tests."], "caution": "Some of these results are doubtful; see the notes after them.", "structure": {"cell": {"a": 11.467}, "sites": [["Fr", "8c", 0.25, 0.25, 0.25], ["K", "4a", 0, 0, 0], ["In", "4b", 0.5, 0.5, 0.5], ["Br", "24e", 0.2672, 0, 0]], "relaxed_in": "r²SCAN+rVV10", "starting_structure": "a guess, made by putting other elements into another crystal's structure, with its cell estimated from like compounds, by learned potentials and a fit to DFT's volumes"}, "values": {"refractive_index_at_long_wavelengths": 1.77, "electronic_permittivity": 3.14, "refractive_index_at_589_nm": 1.81, "abbe_number": 29, "onset_of_direct_absorption_at_1_per_μm_eV": 4.09, "onset_above_band_gap_eV": 0.35, "onset_of_direct_absorption_at_10_per_μm_eV": 4.76, "direct_absorption_at_589_nm_per_μm": 0, "efficiency_of_an_ideal_solar_cell_0.5_μm_thick_by_direct_absorption_percent": 0.0}, "ground_state": {"method": "r²SCAN+rVV10", "program": "dft", "energy_above_hull_meV_per_atom": 8, "magnetic_order": "none"}, "notes_on_the_results": {"notes": ["Every transition is moved up by 0.66 eV, which makes the least direct gap 3.74 eV, as in HSE06. That is also its band gap.", "The transition across r²SCAN+rVV10's least direct gap, at Γ, is forbidden or nearly so: its Kane energy 2|p|²/m is under 0.01 eV. The first transition at that point whose mean Kane energy is 1 eV or more lies 0.34 eV higher.", "Direct absorption that is under 1 per μm, but can still matter in a thick piece, begins at the least direct gap of 3.74 eV.", "Up to 11 eV, the mean ε₂, smoothed by 0.1 eV, has peaks of 1.4 at 4.9 eV, 4.8 at 6.8 eV, 5.0 at 8.2 eV and 5.1 at 8.9 eV.", "Spin–orbit coupling, which is left out, narrows the least direct gap by 0.11 eV, and may move the onsets by as much."]}, "run_times": {"this_property": ["HSE06 single point with band energies (10 atoms, 16 k-points, bands at 2 k-points): 16 s on 16 vCPUs (Intel Xeon).", "r²SCAN+rVV10 single point with independent-particle optics, 2 runs (10 atoms, 4×4×4 k-mesh): 43 s (1 k-point for the optics, 26 empty bands) and 2.8 min (64 empty bands, k·p interpolation between the k-points) on 4 vCPUs (Intel Xeon).", "Together these used 18 vCPU-minutes."]}}